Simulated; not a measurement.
{"formula": "Sc2MgZr", "space_group": "P4mm", "property": "a calculation that gave no result", "of": {"calculation": "magnetocrystalline anisotropy", "settings": {"functional": "r2SCAN", "self-consistent": false}}, "method": {"name": "magnetocrystalline anisotropy, for the crystal as relaxed in r²SCAN", "program": "dft"}, "notes": ["The remaining notes are on the crystal's structure and ground state.", "r²SCAN can give a metal moments that are too large, or that the real one lacks, and can choose the wrong order."], "structure": {"cell": {"a": 3.284, "c": 8.82}, "sites": [["Sc", "1a", 0, 0, 0], ["Sc", "1b", 0.5, 0.5, 0.26], ["Mg", "1a", 0, 0, 0.5113], ["Zr", "1b", 0.5, 0.5, 0.7598]], "relaxed_in": "r²SCAN", "starting_structure": "a calculated one from the Alexandria database"}, "ground_state": {"method": "r²SCAN", "program": "dft", "energy_above_hull_meV_per_atom": 51, "magnetic_order": "antiferromagnetic"}, "notes_on_the_results": {"notes": ["The anisotropy is not settled, since the spins' response to spin–orbit coupling could not be solved.", "The remaining notes are on the crystal's structure and ground state.", "The crystal lies 51 meV per atom above another structure of this formula, one from OQMD in space group P4/mmm."]}, "run_times": {"this_calculation": ["r²SCAN single point with force-theorem magnetic anisotropy, stopped by an error (8 atoms, 363 k-points, spin-polarised): 2.2 min on 16 vCPUs (Intel Xeon)."]}}